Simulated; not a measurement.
{"formula": "NaTlHgF6", "space_group": "P4_2nm", "property": "spin–orbit splittings at the band edges", "method": {"name": "r²SCAN with spin–orbit coupling", "program": "dft", "known_error": "In our tests on 11 semiconductors with no atom heavier than tellurium, r²SCAN's split-off energies were typically 5% under the measured ones (in Carrier and Wei, arXiv:cond-mat/0403409), while its gaps are usually too narrow, and its spin splittings have had only one test against measurement (Sakano et al., arXiv:1205.3005)."}, "notes": ["The bands, and so the gap, were made self-consistent with spin–orbit coupling, with no atom moved.", "Coordinates of k are in the reciprocal axes of the conventional cell.", "The remaining notes are on the crystal's structure and ground state.", "The gap of a halide in r²SCAN is typically 25 to 35% too narrow, by our tests.", "With spin–orbit coupling a gap in r²SCAN is usually too narrow, so it needn't be nearer the real one than the gap without."], "values": {"r²SCAN_gap_without_the_coupling_eV": 2.21, "r²SCAN_gap_with_the_coupling_eV": 2.1, "valence_top_at": "near k = (0.25, 0.21, 0)", "conduction_bottom_at": "Γ", "valence_spin_splitting_meV": 5, "conduction_spin_splitting_meV": 0, "conduction_spin_splitting_coefficient_α_eV_Å": "under 0.05"}, "structure": {"cell": {"a": 5.143, "c": 10.678}, "sites": [["Na", "2a", 0, 0, 0], ["Tl", "2a", 0, 0, 0.3343], ["Hg", "2a", 0, 0, 0.666], ["F", "4c", 0.1888, 0.1888, 0.1751], ["F", "4c", 0.1912, 0.1912, 0.4914], ["F", "4c", 0.2019, 0.2019, 0.8343]], "relaxed_in": "r²SCAN", "starting_structure": "a calculated one from the Alexandria database"}, "ground_state": {"method": "r²SCAN", "program": "dft", "energy_above_hull_meV_per_atom": 29, "magnetic_order": "none"}, "notes_on_the_results": {"notes": ["Without the coupling, neither edge is a threefold level that lies clear of the other bands, so no split-off energy is given.", "Spins at the valence edge: the band's two branches lie 5.0 meV apart. The edge is a valley away from the k-points at which time reversal makes them meet, so it has no linear coefficient. Of such points the band comes nearest to the edge at X, 21 meV lower, near which its branches part by 2αk, with α of 0.25 eV Å along [1 0 0] and next to nothing across it.", "Spins at the conduction edge: the band's two branches lie within 1 meV of each other. Near Γ they have no splitting that is linear in k, or one with a coefficient under 0.05 eV Å. The fit gives about 0.006, which is too small to be resolved here."]}, "run_times": {"this_property": ["r²SCAN+SOC single point with band energies (18 atoms, 75 k-points, with a search for the band edges over many further k-points): 42 s on 16 vCPUs (Intel Xeon)."]}}